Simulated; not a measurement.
{"formula": "EuIrIn4", "space_group": "Cmcm", "property": "relaxed structure and formation energy", "method": {"name": "r²SCAN", "program": "dft", "known_error": "On alloys and other crystals with few anions or none in our tests, it missed measured formation enthalpies by 0.05 eV per atom and volumes by 1.5% on average. Its competing phases and elements may have used any of our builds. Put on one zero, their energies agreed within 0.13 meV per atom in nine of ten, but about one magnetic run in fifty ended in another state."}, "notes": ["A learned potential took the relaxation's first steps, and DFT finished it. No distortion of lower symmetry was looked for, except any that an order of spins or orbitals brings, so the crystal may be unstable against one.", "The values with spin–orbit coupling rest on a further run, with no atom moved and the spins started along c. All the others leave it out.", "The hull is built from a list of measured and predicted phases of these elements, in the same method. Most of those were relaxed by a learned potential and then loosely by DFT, which in a few left the potential's cell as it was.", "In our tests the cohesive energies of 22 transition metals missed by 0.4 eV per atom on average, and a compound carries its elements' errors in proportion.", "The states at the Fermi level are averaged over about 0.1 eV.", "A label such as In1 counts that element's sites, in the structure's order.", "The formation energy is relative to distorted bcc Eu (antiferromagnetic in r²SCAN), fcc Ir and tetragonal In.", "A real form can lie above another if it is made at high pressure or temperature. DFT can also misrank two forms, as r²SCAN puts rutile above anatase, and hcp Co above bcc.", "r²SCAN puts Eu's filled 4f levels too high, which narrows the gap of a compound of divalent Eu or closes it, and its volume can be 5% too small.", "r²SCAN can choose the wrong magnetic order in a metal."], "caution": "Some of these results are doubtful; see the notes after them.", "structure": {"cell": {"a": 4.493, "b": 17.055, "c": 7.422}, "sites": [["Eu", "4c", 0, 0.3744, 0.25], ["Ir", "4c", 0, 0.7253, 0.25], ["In", "4a", 0, 0, 0], ["In", "4c", 0, 0.5693, 0.25], ["In", "8f", 0, 0.1853, 0.0483]], "relaxed_in": "r²SCAN", "before_relaxation": {"source": "a measured one from the Crystallography Open Database", "space_group": "Cmcm", "cell": {"a": 4.562, "b": 17.059, "c": 7.306}, "sites": [["Eu", "4c", 0, 0.3748, 0.25], ["Ir", "4c", 0, 0.7191, 0.25], ["In", "4a", 0, 0, 0], ["In", "4c", 0, 0.5654, 0.25], ["In", "8f", 0, 0.1859, 0.0448]]}}, "values": {"formation_energy_eV_per_atom": -0.491, "energy_above_hull_meV_per_atom": 12, "cohesive_energy_eV_per_atom": 3.64, "band_gap_eV": 0.0, "states_at_fermi_level_per_eV_per_atom": 0.5, "unenhanced_sommerfeld_coefficient_mJ_per_K2_per_mol_of_atoms": 1.18, "density_g_per_cm3": 9.38, "volume_Å3_per_atom": 23.7, "magnetic_order": "antiferromagnetic", "kind_of_order_is_decided_in_this_method": true, "net_moment_μB_per_formula_unit": 0.0, "formation_energy_with_spin_orbit_eV_per_atom": -0.492, "band_gap_with_spin_orbit_eV": 0.0, "states_at_fermi_level_with_spin_orbit_per_eV_per_atom": 0.66, "dimensions_of_bonding": 3, "is_polar": false, "nearest_neighbours_Å": {"Ir–In": 2.66, "In–In": 2.99, "Eu–In": 3.31}, "neighbours": {"Eu": "13 In at 3.31 to 3.83 Å and 2 Ir at 3.39 Å", "Ir": "7 In (1 at 2.66, 2 at 2.69 and 4 at 2.78 Å) and 2 Eu at 3.39 Å", "In1": "8 In (4 at 3.14, 2 at 3.18 and 2 at 3.71 Å) and 4 Eu at 3.62 Å [distorted cuboctahedron]", "In2": "1 Ir at 2.66 Å, 8 In (4 at 3.14 and 4 at 3.35 Å) and 3 Eu (1 at 3.32 and 2 at 3.83 Å)", "In3": "3 Ir (1 at 2.69 and 2 at 2.78 Å), 6 In at 2.99 to 3.35 Å and 3 Eu (2 at 3.31 and 1 at 3.56 Å)"}, "lowest_mixture_of_other_formulas": [{"formula": "EuIrIn5", "space_group": "P4/mmm", "share_of_atoms": 0.778, "formation_energy_eV_per_atom": -0.479, "structure_is_by_analogy": true}, {"formula": "EuIrIn2", "space_group": "Cmcm", "share_of_atoms": 0.222, "formation_energy_eV_per_atom": -0.586, "structure_is_by_analogy": true}], "energy_above_that_mixture_meV_per_atom": 12}, "measured": ["Measured at an unlisted temperature: a = 4.562 Å, b = 17.059 Å and c = 7.306 Å (Sarkar et al., Dalton Transactions, 2014; COD 7032181). The relaxed volume is the same. In the measured cell, the relaxed fractional coordinates put every atom within 0.11 Å of its measured place.", "The measured magnetic order is antiferromagnetic, down to 2 K, by magnetic susceptibility, on single crystals (Sarkar et al., “Crystal Structure and Magnetic Properties of a Zintl Phase EuIrIn₄: The First Member in the Eu-Ir-In Family”).", "A real order can be non-collinear, or repeat over a longer distance than any of the few arrangements that are calculated.", "Measured: volume 23.69 Å³/atom (293 K, diffraction)."], "notes_on_the_results": {"notes": ["Another structure of this formula, one built by analogy with a form of CaIrIn₄, in space group Pmma, lies 7 meV per atom below the crystal. That structure has a formation energy of −0.498 eV per atom and 23.6 Å³ per atom, and is listed with 12 atoms in its primitive cell. On its own mesh of k-points, that structure's gap is zero in r²SCAN.", "The relaxed crystal is itself among the listed phases, one from the Materials Project, and the Materials Project or the COD lists a sample in its space group.", "Spin–orbit coupling's change in the states at the Fermi level is so large that it may come from a sharp peak in the density of states, and is then unreliable."]}, "run_times": {"relaxation_and_ground_state": ["r²SCAN single point (12 atoms, 45 k-points, spin-polarised): 22 s on 4 vCPUs (AMD EPYC).", "r²SCAN single point, 13 runs (spin-polarised): from 14 s (12 atoms, 200 k-points, light settings) to 61 s (24 atoms, 200 k-points) on 16 vCPUs (AMD EPYC), summing to 6.5 min.", "r²SCAN relaxation, 4 runs (spin-polarised): from 26 s (12 atoms, 160 k-points, 5 steps) to 1.7 min (24 atoms, 200 k-points, 4 steps) on 16 vCPUs (AMD EPYC), summing to 3.5 min.", "r²SCAN single point with band energies (24 atoms, 200 k-points, bands at 138 k-points, spin-polarised): 2.1 min on 16 vCPUs (AMD EPYC).", "r²SCAN single point with density of states (24 atoms, 36 k-points, 288-point k-mesh for the density of states, spin-polarised): 52 s on 16 vCPUs (AMD EPYC).", "r²SCAN+SOC single point with density of states (24 atoms, 36 k-points, 288-point k-mesh for the density of states): 29 min on 16 vCPUs (AMD EPYC).", "Together these used 11 vCPU-hours."]}}